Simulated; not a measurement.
{"formula": "Zr4SbAsP2", "space_group": "P-6m2", "property": "electric field gradients and quadrupole couplings", "method": {"name": "r²SCAN", "program": "dft", "known_error": "In our tests on 74 crystals, 83 quadrupole couplings of various elements lay typically 10% from the measured ones, and within 25% four times in five, though small ones can be far off."}, "notes": ["The gradients are for atoms at rest. Vzz is the tensor's principal value of largest size. A coupling is the size of eQVzz/h, for the isotope's tabulated quadrupole moment Q (Stone, IAEA, INDC(NDS)-0833, 2021). A site's number counts its element's sites in the structure's order.", "Spin–orbit coupling is left out, which can move the gradients at and beside Sb. In our tests it moved some heavy elements' by next to nothing, and Bi's in Bi₂Se₃ by over half.", "At Zr1, Zr2, Sb and P, a coarser mesh of k-points may change the gradient by up to a quarter, or by 0.04 × 10²¹ V/m² where it is small."], "values": {"sites": {"Zr1": {"Vzz_1e21_V_per_m2": -3.09, "asymmetry": 0.0, "isotope": "91Zr", "quadrupole_coupling_size_MHz": 13.1, "highest_NQR_line_MHz": 3.94}, "Zr2": {"Vzz_1e21_V_per_m2": -1.49, "asymmetry": 0.0, "isotope": "91Zr", "quadrupole_coupling_size_MHz": 6.36, "highest_NQR_line_MHz": 1.91}, "Sb": {"Vzz_1e21_V_per_m2": -4.65, "asymmetry": 0.0, "isotope": "121Sb", "quadrupole_coupling_size_MHz": 61.1, "highest_NQR_line_MHz": 18.3}, "As": {"Vzz_1e21_V_per_m2": -1.51, "asymmetry": 0.0, "Vzz_axis": "along c", "isotope": "75As", "quadrupole_coupling_size_MHz": 11.4, "highest_NQR_line_MHz": 5.69}, "P": {"Vzz_1e21_V_per_m2": 0.62, "asymmetry": 0.0}}}, "structure": {"cell": {"a": 3.795, "c": 13.062}, "sites": [["Zr", "2g", 0, 0, 0.3661], ["Zr", "2h", "1/3", "2/3", 0.1517], ["Sb", "1a", 0, 0, 0], ["As", "1d", "1/3", "2/3", 0.5], ["P", "2i", "2/3", "1/3", 0.258]], "relaxed_in": "r²SCAN", "starting_structure": "a calculated one from the Open Quantum Materials Database"}, "ground_state": {"method": "r²SCAN", "program": "dft", "energy_above_hull_meV_per_atom": 3, "magnetic_order": "none"}, "notes_on_the_results": {"notes": ["By Löwdin's projections, As's p orbital along the axis of Vzz holds 1.32 electrons, and the two across it 1.29 each on average. These counts move charge from anions to cations, so they compare only between sites with like neighbours, and to about 0.03 electron. In our tests an imbalance of under 0.2 electron followed the gradient poorly."]}, "run_times": {"this_property": ["r²SCAN single point with electric field gradients (8 atoms, 3,388 k-points): 15 s on 16 vCPUs (AMD EPYC).", "r²SCAN single point with electric field gradients (8 atoms, 1,445 k-points): 24 s on 4 vCPUs (AMD EPYC).", "r²SCAN single point (8 atoms, 676 k-points): 24 s on 4 vCPUs (AMD EPYC).", "Together these used 7.2 vCPU-minutes."]}}